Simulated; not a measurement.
{"formula": "GeS2F12", "space_group": "Pnnm", "property": "electric field gradients and quadrupole couplings", "method": {"name": "r²SCAN+rVV10", "program": "dft", "known_error": "In our tests on 74 crystals, 83 quadrupole couplings of various elements lay typically 10% from the measured ones, and within 25% four times in five, though small ones can be far off."}, "notes": ["The gradients are for atoms at rest. Vzz is the tensor's principal value of largest size. A coupling is the size of eQVzz/h, for the isotope's tabulated quadrupole moment Q (Stone, IAEA, INDC(NDS)-0833, 2021). A site's number counts its element's sites in the structure's order.", "The remaining notes are on the crystal's structure and ground state.", "In a crystal of molecules, the gap in r²SCAN+rVV10 was typically 35 to 45% narrower than by G₀W₀ in our tests."], "structure": {"cell": {"a": 7.355, "b": 9.301, "c": 6.091}, "sites": [["Ge", "2a", 0, 0, 0], ["S", "4g", 0.4173, 0.2609, 0], ["F", "4g", 0.1309, 0.1643, 0], ["F", "4g", 0.3883, 0.6757, 0], ["F", "8h", 0.0476, 0.6527, 0.3126], ["F", "8h", 0.1454, 0.9252, 0.2085]], "relaxed_in": "r²SCAN+rVV10", "starting_structure": "a calculated one from the Materials Project"}, "values": {"sites": {"Ge": {"Vzz_1e21_V_per_m2": 1.44, "asymmetry": 0.08, "isotope": "73Ge", "quadrupole_coupling_size_MHz": 6.82, "highest_NQR_line_MHz": 1.14}, "S": {"Vzz_1e21_V_per_m2": -21.9, "asymmetry": 0.0, "Vzz_axis": "at 58° to its shortest bond (to F)", "isotope": "33S", "quadrupole_coupling_size_MHz": 36.7, "highest_NQR_line_MHz": 18.4}, "F1": {"Vzz_1e21_V_per_m2": 14.5, "asymmetry": 0.13}, "F2": {"Vzz_1e21_V_per_m2": 24.1, "asymmetry": 0.07}, "F3": {"Vzz_1e21_V_per_m2": 24.5, "asymmetry": 0.05}, "F4": {"Vzz_1e21_V_per_m2": 13.6, "asymmetry": 0.27}}}, "ground_state": {"method": "r²SCAN+rVV10", "program": "dft", "energy_above_hull_meV_per_atom": 0, "magnetic_order": "none"}, "notes_on_the_results": {"notes": ["Among the atoms of S, Vzz lies along 2 different directions.", "By Löwdin's projections, S's p orbital along the axis of Vzz holds 1.04 electrons, and the two across it 0.65 each on average. These counts move charge from anions to cations, so they compare only between sites with like neighbours, and to about 0.03 electron. In our tests such counts followed large changes of a gradient, but not always those of about 10%."]}, "run_times": {"this_property": ["r²SCAN+rVV10 single point with electric field gradients (30 atoms, 96 k-points): 18 s on 16 vCPUs (Intel Xeon).", "r²SCAN+rVV10 single point (30 atoms, 96 k-points): 20 s on 16 vCPUs (Intel Xeon).", "Together these used 10 vCPU-minutes."]}}